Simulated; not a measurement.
{"formula": "Y2GeTe4", "space_group": "C2/m", "property": "electronic permittivity and Born charges", "method": {"name": "HSE06 perturbation theory, with the ions held, on the structure from r²SCAN+rVV10", "program": "dft", "known_error": "In our tests of HSE06 on 19 crystals without moments, the electronic permittivity was typically 2% from the measured one, and at worst 35% too low."}, "notes": ["The indices and the reflectance, at normal incidence, hold well below the gap and above the vibrations, and the polarisability is by Clausius and Mossotti's relation. A single permittivity is a mean over directions, and the single index and the reflectance follow from the mean electronic permittivity. The principal indices are listed lowest first, and the birefringence is their spread.", "Tensors have x along a and y in the plane of a and b, and a Born tensor is that of the atom at its site's listed position, with a row for each direction of the field. An element's sites are numbered in the structure's order.", "The structure's stability wasn't tested in HSE06.", "The values leave out spin–orbit coupling.", "The remaining notes are on the crystal's structure and ground state.", "Without spin–orbit coupling, a narrow gap in r²SCAN+rVV10 of a compound of Sb, Te, Hg or Tl can be too wide as well as too narrow.", "With spin–orbit coupling a gap in r²SCAN+rVV10 is usually too narrow, so it needn't be nearer the real one than the gap without."], "caution": "Some of these results are doubtful; see the notes after them.", "structure": {"cell": {"a": 15.7, "b": 4.319, "c": 7.574, "beta": 117.35}, "sites": [["Y", "4i", 0.2629, 0, 0.2776], ["Ge", "2a", 0, 0, 0], ["Te", "4i", 0.1155, 0, 0.4425], ["Te", "4i", 0.371, 0, 0.0257]], "relaxed_in": "r²SCAN+rVV10", "starting_structure": "a calculated one from the Alexandria database"}, "values": {"electronic_permittivity": 11.3, "refractive_index": 3.36, "principal_refractive_indices": [3.162, 3.433, 3.485], "birefringence": 0.324, "reflectance_below_the_gap": 0.293, "electronic_polarisability_Å3_per_formula_unit": 42.2, "electronic_permittivity_tensor": [[11.1, 0, 1.1], [0, 11.8, 0], [1.1, 0, 11.0]], "born_charges_e": [{"site": "Y", "mean": 3.99, "tensor": [[3.64, 0, -0.09], [0, 4.14, 0], [0.15, 0, 4.19]]}, {"site": "Ge", "mean": 4.7, "tensor": [[4.55, 0, 1.36], [0, 5.2, 0], [1.24, 0, 4.35]]}, {"site": "Te1", "mean": -2.75, "tensor": [[-1.64, 0, -0.66], [0, -2.41, 0], [-0.68, 0, -4.2]]}, {"site": "Te2", "mean": -3.59, "tensor": [[-4.28, 0, 0.08], [0, -4.32, 0], [-0.09, 0, -2.17]]}]}, "ground_state": {"method": "r²SCAN+rVV10", "program": "dft", "energy_above_hull_meV_per_atom": 72, "magnetic_order": "none"}, "notes_on_the_results": {"notes": ["Those differ slightly, which adds to the error of any difference between the runs, and can by itself fail a check.", "The field's first k-mesh was too coarse, so HSE06's response is from a finer one.", "Where the gap without exact exchange is narrow or closed, as it is here, HSE06's electronic permittivity can be far off."]}, "run_times": {"this_property": ["HSE06 single point (7 atoms, 45 k-points): 24 s on 16 vCPUs (Intel Xeon).", "HSE06 DFPT permittivity and Born charges with their ground state (7 atoms, 45 k-points): 12 min on 32 vCPUs (Intel Xeon).", "r²SCAN DFPT permittivity and Born charges with their ground state (7 atoms, 45 k-points): 52 s on 16 vCPUs (Intel Xeon).", "r²SCAN DFPT permittivity and Born charges with their ground state (7 atoms, 96 k-points, further k-points of its own for the field's response): 31 s on 16 vCPUs (AMD EPYC).", "HSE06 DFPT permittivity and Born charges with their ground state (7 atoms, 135 k-points, further k-points of its own for the field's response): 2.0 min on 32 vCPUs (AMD EPYC).", "Together these used 7.9 vCPU-hours."]}}